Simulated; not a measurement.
{"title": "On fluorinated rutile SnO₂(110), with 9.3 F per nm², one Sn atom takes 3 acac in exchange for the surface's halide", "sort": "ligand exchange", "process": "A model of a step in thermal atomic layer etching. Materials and reagents are varied systematically, so this pair needn't be a known or workable etch.", "surface": "fluorinated rutile SnO₂(110), with 9.3 F per nm². The reacting atom is one of the top Sn atoms, chosen for its bonds to F. It starts with 5 O and 1 F as neighbours, of which 1 F is terminal.", "notation": "Each energy is that of its equation's right side less the left, so it's negative where energy is released. What isn't in square brackets is a gas. acac is acetylacetonate.", "series": [{"series": "On fluorides and fluorinated surfaces, a metal atom takes 3 acac in exchange for the surface's halide", "what_changes": "the surface", "here": "fluorinated rutile SnO₂(110), with 9.3 F per nm²"}, {"series": "On fluorinated rutile SnO₂(110), with 9.3 F per nm², one Sn atom takes 3 of an anionic ligand in exchange for the surface's halide", "what_changes": "the ligand", "here": "acac"}, {"series": "On fluorinated rutile SnO₂(110), with 9.3 F per nm², one Sn atom takes one acac after another", "what_changes": "their number", "here": 3}], "method": {"slab": "The slab was cut from the bulk crystal, with 4 trilayers, of which the lowest 2 are held. Some of the top layer's O were each exchanged for two F, at places that were sought with the learned potential PET-MAD and ranked in r²SCAN+rVV10. Its back has the same ending, which is held too. For this record DFT relaxed all but the 78 held atoms of the slab's 156 (Sn₄₈O₈₄F₂₄), in a periodic cell of 11.71 by 11.71 Å at 70° (1.29 nm²) that is 35 Å high.", "dft": "Plane-wave PAW DFT in our DFT code, with a cutoff of 570 eV (around which the plane waves fade out), the Γ point alone, Gaussian smearing of 0.02 eV and a dipole correction. Each gas is one molecule in a box, at the same cutoff. Structures were converged on r²SCAN+rVV10's own forces, to 0.03 eV/Å unless a doubt says otherwise, by our optimiser, in which a learned potential only chooses the next point. Each energy is then a single point with a search for lower electronic states, magnetic ones included. The values in HSE06-D3(BJ), rev-vdW-DF2, RPBE and ωB97M-V are such single points on r²SCAN+rVV10's structures, and not those methods' own minima or saddles. RPBE has no dispersion term, so can put a state that dispersion binds, as it does a large adsorbed molecule, far too high.", "search": "Each changed surface was searched with the potential PET-MAD-S 1.6, learned from r²SCAN without spin, with D3(BJ) added, in 576 to 768 relaxations from random starts, short hot dynamics, ligands placed anew and hops of anions. Only forms in which every ligand is whole and bonded to the reacting atom, and no other metal atom has moved by over 1.6 Å, were counted. Those counts include a deeper search, from new starts and with more moves of anions, for the surface with 2 acac on its Sn atom and 2 F fewer, the surface with 3 acac on its Sn atom and 3 F fewer and the surface without its Sn atom and 4 F. For the surface with 3 acac on its Sn atom and 3 F fewer, DFT also relaxed a form that was found from another start. The vacancy was also searched without the limit on moves, which gained 0.1 eV at most. More starts were then made from these states' forms and their relatives' (with other ligands, or more or fewer, on this slab or a like one), and most were first relaxed and ranked with a second learned potential. Such a start led DFT to the given form of [the surface with 2 acac on its Sn atom and 2 F fewer] and [the surface with 3 acac on its Sn atom and 3 F fewer]. This record's counts and times leave out that ranking, and the starts that weren't kept. Molecules' shapes and spins were searched with the learned potential OrbMol-v2. DFT relaxed the lowest one or few of each, and its own lowest is given. A lower form may exist."}, "known_errors": ["This sort missed our check against the temperatures at which chlorosilanes and TiCl₄ begin to etch fluoride powders, which tests only an order. Over 17 cases, the energy of an atom's whole removal from one flat face in r²SCAN+rVV10 put 28 of 38 like pairs (74%) in the measured order, where the mark was 75% and chance gives 50%. Those cases rest on seven slabs, and no other ligand or sort of surface was tested.", "A search with twice the effort and another seed led DFT to a form of one of the changed surfaces over 0.1 eV lower in 11 of 46 repeated cases (by up to 1.33 eV). Those repeats were made without any deeper search. On halides, slabs with 1.5 to 2.1 times the atoms changed 12 cases' energies by 0.076 eV on average (2.1% of their mean size), and by at most 0.22. VASP, on the same structures and where it found the same total moments, changed 26 cases' energies by 0.035 eV on average (1.3% of their mean size), and by at most 0.18. A finer k-mesh changed 24 cases' energies by 0.007 eV on average (0.2% of their mean size), and by at most 0.08.", "With two or more ligands on the atom, one search alone can miss a far lower form. ", "Molecules and crystals passed our check of the changes between like cases, against measured or tabulated enthalpies, which include the vibrations that these energies lack. r²SCAN+rVV10's mean errors, with their shares of the enthalpies' mean size, were 0.17 eV (5%) for 19 sublimations of halides, 0.10 eV (9%) for 13 gaseous dimers and adducts, 0.31 eV (33%) for 9 gas reactions that each exchange two to four F for Cl (half of it from InF₃ alone) and 0.33 eV (35%) for 4 reactions that form gaseous acetylacetonates. In the first two groups its values mostly lie above the enthalpies. On r²SCAN+rVV10's structures the four shares were 4, 8, 50 and 52% in HSE06-D3(BJ); 11, 10, 39 and 46% in rev-vdW-DF2; 43, 42, 41 and 53% in RPBE; 4, 5, 35 and 24% in ωB97M-V.", "Energies are electronic ones, extrapolated to no smearing, with no zero-point, thermal or entropy terms and no spin–orbit coupling. They hold for this slab and coverage, and the slab's size wasn't varied for this case.", "These are differences between minima. No barrier was calculated, nor any decomposition of the ligands, and each gas is the one written molecule, though some would condense or form larger ones."], "doubts": ["Binding on this face changes with the number of layers. On the bare slab, split water is bound about 0.1 eV (6%) more weakly than with five or six.", "Some of these results are doubtful; see the notes after them."], "values": [{"quantity": "energy to take up the last ligand from its acid", "definition": "[the surface with 2 acac on its Sn atom and 2 F fewer] + Hacac → [the surface with 3 acac on its Sn atom and 3 F fewer] + HF", "eV": {"r²SCAN+rVV10": 0.4, "HSE06-D3(BJ)": 0.37, "rev-vdW-DF2": 0.44, "RPBE": 1.14, "ωB97M-V": 0.25}, "agreement": "The 4 methods with dispersion agree on the sign, and span 0.19 eV, or 48% of r²SCAN+rVV10's value. RPBE, without dispersion, has the same sign as r²SCAN+rVV10."}, {"quantity": "energy for the atom to leave with its ligands", "definition": "[the surface with 3 acac on its Sn atom and 3 F fewer] → [the surface without its Sn atom and 4 F] + SnF(acac)₃", "eV": {"r²SCAN+rVV10": 4.83, "HSE06-D3(BJ)": 4.9, "rev-vdW-DF2": 3.84, "RPBE": 0.63, "ωB97M-V": 5.13}, "agreement": "The 4 methods with dispersion agree on the sign, and span 1.29 eV, or 27% of r²SCAN+rVV10's value. RPBE, without dispersion, has the same sign as r²SCAN+rVV10."}, {"quantity": "energy for the atom to leave as its plain halide", "definition": "[the starting surface] → [the surface without its Sn atom and 4 F] + SnF₄", "eV": {"r²SCAN+rVV10": 5.96, "HSE06-D3(BJ)": 5.73, "rev-vdW-DF2": 4.69, "RPBE": 2.67, "ωB97M-V": 5.98}, "agreement": "The 4 methods with dispersion agree on the sign, and span 1.29 eV, or 22% of r²SCAN+rVV10's value. RPBE, without dispersion, has the same sign as r²SCAN+rVV10."}, {"quantity": "energy of the whole removal from this site", "definition": "[the starting surface] + 3 Hacac → [the surface without its Sn atom and 4 F] + SnF(acac)₃ + 3 HF", "eV": {"r²SCAN+rVV10": 5.6, "HSE06-D3(BJ)": 5.55, "rev-vdW-DF2": 4.66, "RPBE": 3.53, "ωB97M-V": 5.54}, "agreement": "The 4 methods with dispersion agree on the sign, and span 0.94 eV, or 17% of r²SCAN+rVV10's value. RPBE, without dispersion, has the same sign as r²SCAN+rVV10."}, {"quantity": "energy to take up the last ligand from another reagent", "definition": "[the surface with 2 acac on its Sn atom and 2 F fewer] + Sn(acac)₂ → [the surface with 3 acac on its Sn atom and 3 F fewer] + SnF(acac)", "eV": {"r²SCAN+rVV10": 0.17, "HSE06-D3(BJ)": 0.14, "rev-vdW-DF2": 0.18, "RPBE": 0.57, "ωB97M-V": 0.1}, "agreement": "The 4 methods with dispersion agree on the sign, and span 0.08 eV, or 47% of r²SCAN+rVV10's value. RPBE, without dispersion, has the same sign as r²SCAN+rVV10."}, {"quantity": "energy of the whole removal from this site by that reagent", "definition": "[the starting surface] + 3 Sn(acac)₂ → [the surface without its Sn atom and 4 F] + SnF(acac)₃ + 3 SnF(acac)", "eV": {"r²SCAN+rVV10": 4.91, "HSE06-D3(BJ)": 4.86, "rev-vdW-DF2": 3.87, "RPBE": 1.83, "ωB97M-V": 5.09}, "agreement": "The 4 methods with dispersion agree on the sign, and span 1.22 eV, or 25% of r²SCAN+rVV10's value. RPBE, without dispersion, has the same sign as r²SCAN+rVV10."}], "notes": ["In the search for the surface with 2 acac on its Sn atom and 2 F fewer, the learned potential met a form 0.18 eV below the given one, in which a ligand broke up or bonded to another atom than a metal's, and which DFT didn't calculate. That form was passed over, so the state may be metastable.", "With 2 acac, 2 of the surface's own O have changed site. That state's energy includes this, on which the methods can differ much.", "With 2 acac, the Sn atom has moved 2.1 Å from its site, and is already partly removed.", "In the search for the surface with 3 acac on its Sn atom and 3 F fewer, the learned potential met a form 0.38 eV below the given one, in which a ligand was no longer bonded to the reacting atom, and which DFT didn't calculate. That form was passed over, so the state may be metastable.", "With 3 acac, 2 of the surface's own O have changed site. That state's energy includes this, on which the methods can differ much.", "With 3 acac, the Sn atom has moved 6.3 Å from its site, and is already partly removed."], "states": {"about": "All of these are r²SCAN+rVV10's, unless a key names another method. An atom's number is its place in the cell, and a bonded neighbour is any atom within about 1.3 times the sum of the covalent radii. A slab's gap and edges are those of the whole thin slab at its k-points, surface states and underside included, so they aren't the material's own. Where a molecule has no bound empty level, its LUMO is a state of its box. The dipole is the whole cell's, and is positive where its positive end is on top. Numbers differ from state to state. Positions are those of the reacting atom, its ligands and their bonded neighbours, or of the atoms around a vacancy, with the vacuum along +z.", "each": [{"state": "the starting surface", "formula": "Sn₄₈O₈₄F₂₄", "bonded_neighbours_Å": {"Sn139": "F151 1.90, O109 2.09, O123 2.09, O131 2.09, O127 2.09, O121 2.09"}, "bonds_that_tie_it_to_the_surface_Å": {"Sn139": [2.09, 2.09, 2.09, 2.09, 2.09]}, "bader_charges_e": {"Sn139": 2.65}, "gap_eV": {"r²SCAN+rVV10": 2.17, "HSE06-D3(BJ)": 3.29}, "band_edges_from_the_vacuum_eV": {"r²SCAN+rVV10": {"highest_filled": -9.93, "lowest_empty": -7.76}, "HSE06-D3(BJ)": {"highest_filled": -10.93, "lowest_empty": -7.64}}, "dipole_e_Å": -0.01, "positions_Å": "O109 7.16 0.92 16.07; O121 9.24 0.74 18.04; O123 6.62 -1.09 18.04; O127 5.08 1.10 18.04; O131 7.70 2.94 18.04; Sn139 7.16 0.92 18.15; F151 7.16 0.92 20.05"}, {"state": "the surface with 2 acac on its Sn atom and 2 F fewer", "formula": "Sn₄₈C₁₀H₁₄O₈₈F₂₂", "other_starts_relaxed_by_dft_lie_higher_by_eV": [0.65], "bonded_neighbours_Å": {"Sn139": "O161 1.98, O121 2.06, O175 2.07, O169 2.08, O131 2.12, O127 2.13"}, "bonds_that_tie_it_to_the_surface_Å": {"Sn139": [2.06, 2.12, 2.13]}, "ligands'_bonds_to_metal_atoms_Å": ["acac: O155–Sn144 2.05, O161–Sn139 1.98", "acac: O169–Sn139 2.08, O175–Sn139 2.07"], "rise_from_its_starting_place_Å": 1.64, "bader_charges_e": {"Sn139": 2.63, "O155": -1.27, "O161": -1.24, "O169": -1.23, "O175": -1.22, "sum over the ligands": -1.13}, "gap_eV": {"r²SCAN+rVV10": 1.5, "HSE06-D3(BJ)": 2.17}, "dipole_e_Å": 2.13}, {"state": "the surface with 3 acac on its Sn atom and 3 F fewer", "formula": "Sn₄₈C₁₅H₂₁O₉₀F₂₁", "other_starts_relaxed_by_dft_lie_higher_by_eV": [0.64, 1.11, 1.21, 1.37, 1.37, 1.37, 1.47, 1.49], "bonded_neighbours_Å": {"Sn139": "O123 2.01, O168 2.01, O160 2.04, O182 2.05, O188 2.06, F152 2.08"}, "bonds_that_tie_it_to_the_surface_Å": {"Sn139": [2.01, 2.08]}, "ligands'_bonds_to_metal_atoms_Å": ["acac: O154–Sn140 2.16, O160–Sn139 2.04", "acac: O168–Sn139 2.01, O174–Sn144 2.07", "acac: O182–Sn139 2.05, O188–Sn139 2.06"], "rise_from_its_starting_place_Å": 2.97, "bader_charges_e": {"Sn139": 2.69, "O154": -1.22, "O160": -1.26, "O168": -1.24, "O174": -1.24, "O182": -1.23, "O188": -1.23, "sum over the ligands": -1.79}, "gap_eV": {"r²SCAN+rVV10": 1.78, "HSE06-D3(BJ)": 2.51}, "band_edges_from_the_vacuum_eV": {"r²SCAN+rVV10": {"highest_filled": -5.51, "lowest_empty": -3.74}, "HSE06-D3(BJ)": {"highest_filled": -6.05, "lowest_empty": -3.54}}, "dipole_e_Å": 2.87, "positions_Å": "O123 6.58 -3.80 19.36; Sn139 7.04 -4.66 21.12; Sn140 4.49 -0.79 18.17; Sn144 5.65 -8.18 18.09; F152 8.20 -6.08 20.14; O154 4.80 -1.22 20.26; C155 4.76 -0.58 21.35; C156 4.15 0.78 21.41; C157 5.32 -1.08 22.55; C158 5.89 -2.32 22.78; C159 6.62 -2.60 24.06; O160 5.78 -3.28 21.93; H161 3.12 0.72 21.06; H162 4.16 1.19 22.42; H163 4.67 1.45 20.73; H164 5.33 -0.39 23.39; H165 6.21 -3.50 24.52; H166 7.67 -2.81 23.84; H167 6.56 -1.77 24.75; O168 5.63 -6.10 21.12; C169 4.54 -6.42 21.72; C170 3.77 -5.39 22.48; C171 4.05 -7.72 21.62; C172 4.57 -8.72 20.79; C173 3.82 -9.99 20.64; O174 5.66 -8.55 20.12; H175 3.50 -4.57 21.80; H176 2.87 -5.81 22.91; H177 4.39 -4.96 23.27; H178 3.12 -7.93 22.14; H179 4.49 -10.84 20.49; H180 3.16 -10.17 21.49; H181 3.21 -9.92 19.73; O182 8.59 -3.36 21.41; C183 9.68 -3.54 22.06; C184 10.72 -2.48 21.93; C185 9.89 -4.63 22.92; C186 8.93 -5.57 23.25; C187 9.25 -6.69 24.19; O188 7.70 -5.58 22.84; H189 10.28 -1.58 21.50; H190 11.19 -2.28 22.89; H191 11.49 -2.85 21.24; H192 10.87 -4.73 23.36; H193 9.15 -7.63 23.65; H194 10.25 -6.61 24.60; H195 8.52 -6.71 25.00"}, {"state": "Hacac", "formula": "C₅H₈O₂", "bonded_neighbours_Å": {"H1": "O8 1.03"}, "bader_charges_e": {"H1": 0.65, "O8": -1.2}}, {"state": "HF", "formula": "HF", "bonded_neighbours_Å": {"H1": "F2 0.92"}, "bader_charges_e": {"H1": 0.72, "F2": -0.72}}, {"state": "the surface without its Sn atom and 4 F", "formula": "Sn₄₇O₈₄F₂₀", "other_starts_relaxed_by_dft_lie_higher_by_eV": [0.21, 0.46], "bonded_neighbours_Å": {"O109": "Sn85 1.97, Sn90 1.98", "O121": "Sn135 1.94, Sn143 1.95", "O131": "Sn136 1.94, Sn143 1.95", "O123": "Sn139 1.95, Sn133 1.95", "O127": "Sn139 1.95, Sn134 1.95", "Sn139": "O123 1.95, O127 1.95, O110 2.01, O126 2.16, O129 2.16", "Sn143": "O131 1.95, O121 1.95, O111 2.01, O122 2.11, O132 2.11", "Sn133": "O123 1.95, O128 2.04, O117 2.05, O115 2.06, F144 2.09, F149 2.15"}, "gap_eV": {"r²SCAN+rVV10": 1.68, "HSE06-D3(BJ)": 2.74}, "dipole_e_Å": 1.01, "positions_Å": "O109 7.17 0.92 16.01; O121 9.44 0.78 18.42; O123 6.51 -1.29 18.44; O127 4.86 1.07 18.44; O131 7.81 3.11 18.42; Sn133 7.75 -2.73 18.02; Sn139 4.66 -0.83 18.03; Sn143 9.67 2.67 18.02"}, {"state": "SnF(acac)₃", "formula": "SnC₁₅H₂₁O₆F", "other_starts_relaxed_by_dft_lie_higher_by_eV": [0.01], "bonded_neighbours_Å": {"Sn1": "F2 1.93, O3 2.06, O23 2.14, O9 2.16, O31 2.16, O17 2.17, O37 2.18"}, "bader_charges_e": {"Sn1": 2.7, "F2": -0.74, "O3": -1.22, "O9": -1.21, "O17": -1.23, "O23": -1.22, "O31": -1.23, "O37": -1.24}, "homo_lumo_gap_eV": {"r²SCAN+rVV10": 3.55, "HSE06-D3(BJ)": 4.37}, "positions_Å": "Sn1 10.71 10.45 9.55; F2 10.85 11.28 7.81; O3 10.68 9.42 11.34; C4 9.76 8.62 11.77; C5 10.19 7.83 12.97; C6 8.49 8.47 11.25; C7 7.97 9.20 10.17; C8 6.56 8.95 9.72; O9 8.59 10.07 9.50; H10 9.40 7.19 13.35; H11 10.52 8.52 13.75; H12 11.06 7.22 12.70; H13 7.84 7.76 11.74; H14 6.00 8.34 10.43; H15 6.59 8.43 8.76; H16 6.05 9.90 9.56; O17 9.61 12.26 10.04; C18 10.07 13.44 9.98; C19 9.05 14.50 9.69; C20 11.40 13.79 10.19; C21 12.34 12.84 10.61; C22 13.71 13.27 11.04; O23 12.12 11.59 10.69; H24 8.67 14.35 8.68; H25 9.46 15.51 9.78; H26 8.20 14.39 10.37; H27 11.69 14.83 10.14; H28 13.84 14.35 11.00; H29 14.45 12.78 10.41; H30 13.89 12.91 12.06; O31 12.70 9.71 9.19; C32 13.13 9.08 8.17; C33 14.60 9.22 7.90; C34 12.34 8.28 7.33; C35 11.00 8.03 7.60; C36 10.23 7.06 6.76; O37 10.34 8.55 8.56; H38 14.95 8.56 7.11; H39 15.15 9.04 8.82; H40 14.79 10.26 7.60; H41 12.80 7.79 6.49; H42 10.85 6.57 6.01; H43 9.41 7.59 6.26; H44 9.77 6.30 7.40"}, {"state": "SnF₄", "formula": "SnF₄", "bonded_neighbours_Å": {"Sn1": "F5 1.88, F4 1.88, F2 1.88, F3 1.88"}, "bader_charges_e": {"Sn1": 2.72, "F5": -0.68}}, {"state": "Sn(acac)₂", "formula": "SnC₁₀H₁₄O₄", "bonded_neighbours_Å": {"Sn1": "O8 2.15, O22 2.15, O2 2.26, O16 2.26"}, "bader_charges_e": {"Sn1": 1.45, "O22": -1.25}}, {"state": "SnF(acac)", "formula": "SnC₅H₇O₂F", "bonded_neighbours_Å": {"Sn1": "F2 1.96, O9 2.13, O3 2.13"}, "bader_charges_e": {"Sn1": 1.44, "F2": -0.76, "O9": -1.25}}]}, "notes_on_the_results": {"doubts": ["In the surface with 2 acac on its Sn atom and 2 F fewer the ligands come within 2.4 Å of their periodic images, so its energy is that of a crowded layer.", "In the surface with 3 acac on its Sn atom and 3 F fewer the ligands come within 2.7 Å of their periodic images, so its energy is that of a crowded layer."]}, "run_times": ["r²SCAN+rVV10 relaxation in our DFT code, with the learned potential PET-MAD choosing the steps, 20 runs (151 to 195 atoms): 72 to 1,264 s each on 16 vCPUs (AMD EPYC, AMD EPYC 9755, Intel Xeon, Intel Xeon 6975P-C).", "r²SCAN+rVV10 single point in our DFT code, with a search for lower electronic states, 20 runs (151 to 195 atoms): 98 to 888 s each on 16 vCPUs (AMD EPYC, AMD EPYC 9755, Intel Xeon).", "search for low forms with the learned potential PET-MAD and D3(BJ), 9 runs (151 to 195 atoms): 1,697 to 8,652 s each on 16 vCPUs (AMD EPYC, Intel Xeon).", "search for low forms with the learned potential PET-MAD and D3(BJ) (156 atoms): 2,001 s on 32 vCPUs (Intel Xeon).", "rev-vdW-DF2 single point in our DFT code, with a search for lower electronic states, 5 runs (151 to 195 atoms): 67 to 238 s each on 16 vCPUs (AMD EPYC, AMD EPYC 9755, Intel Xeon).", "RPBE single point in our DFT code, with a search for lower electronic states, 5 runs (151 to 195 atoms): 55 to 167 s each on 16 vCPUs (AMD EPYC, AMD EPYC 9755, Intel Xeon).", "HSE06-D3(BJ) single point in our DFT code, with a search for lower electronic states (156 atoms): 15 s on one H200.", "ωB97M-V single point in our DFT code, with a search for lower electronic states (156 atoms): 35 s on one H200.", "HSE06-D3(BJ) single point in our DFT code, with a search for lower electronic states, 2 runs (182 to 195 atoms): 21 to 27 s each on one H100.", "ωB97M-V single point in our DFT code, with a search for lower electronic states, 2 runs (182 to 195 atoms): 49 to 61 s each on one H100.", "search for a molecule's low forms with the learned potential OrbMol-v2, 6 runs (2 to 44 atoms): 13 to 932 s each on 8 vCPUs (AMD EPYC).", "r²SCAN+rVV10 relaxation of a molecule in our DFT code, with the learned potential OrbMol-v2 choosing the steps, 7 runs (2 to 44 atoms): 12 to 823 s each on 16 vCPUs (AMD EPYC, Intel Xeon).", "r²SCAN+rVV10 single point of a molecule in our DFT code, with a search for lower electronic states, 4 runs (2 to 16 atoms): 32 to 53 s each on 8 vCPUs (AMD EPYC).", "rev-vdW-DF2 single point of a molecule in our DFT code, with a search for lower electronic states, 4 runs (2 to 16 atoms): 18 to 34 s each on 8 vCPUs (AMD EPYC).", "RPBE single point of a molecule in our DFT code, with a search for lower electronic states, 4 runs (2 to 16 atoms): 9 to 20 s each on 8 vCPUs (AMD EPYC).", "HSE06-D3(BJ) single point of a molecule in our DFT code, with a search for lower electronic states, 4 runs (5 to 29 atoms): 10 to 19 s each on one H200.", "ωB97M-V single point of a molecule in our DFT code, with a search for lower electronic states, 4 runs (5 to 29 atoms): 13 to 29 s each on one H200.", "HSE06-D3(BJ) single point of a molecule in our DFT code, with a search for lower electronic states (2 atoms): 19 s on 8 vCPUs (AMD EPYC).", "ωB97M-V single point of a molecule in our DFT code, with a search for lower electronic states (2 atoms): 66 s on 8 vCPUs (AMD EPYC).", "HSE06-D3(BJ) single point in our DFT code, with a search for lower electronic states, 2 runs (151 atoms): 732 to 964 s each on 16 vCPUs (AMD EPYC, Intel Xeon).", "ωB97M-V single point in our DFT code, with a search for lower electronic states, 2 runs (151 atoms): 1,204 to 1,850 s each on 16 vCPUs (AMD EPYC, Intel Xeon).", "r²SCAN+rVV10 single point of a molecule in our DFT code, with a search for lower electronic states, 3 runs (29 to 44 atoms): 47 to 251 s each on 16 vCPUs (AMD EPYC, Intel Xeon).", "rev-vdW-DF2 single point of a molecule in our DFT code, with a search for lower electronic states, 2 runs (29 to 44 atoms): 32 to 72 s each on 16 vCPUs (AMD EPYC, Intel Xeon).", "RPBE single point of a molecule in our DFT code, with a search for lower electronic states, 2 runs (29 to 44 atoms): 17 to 65 s each on 16 vCPUs (AMD EPYC, Intel Xeon).", "HSE06-D3(BJ) single point of a molecule in our DFT code, with a search for lower electronic states (44 atoms): 305 s on 16 vCPUs (Intel Xeon).", "a run of our DFT code that needed more memory (44 atoms): 106 s on 16 vCPUs (Intel Xeon).", "ωB97M-V single point of a molecule in our DFT code, with a search for lower electronic states (44 atoms): 681 s on 32 vCPUs (AMD EPYC 9755)."]}